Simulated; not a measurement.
{"formula": "Ni2ZnSi", "space_group": "Fm-3m", "property": "relaxed structure and formation energy", "method": {"name": "r²SCAN", "program": "dft", "known_error": "On alloys and other crystals with few anions or none in our tests, it missed measured formation enthalpies by 0.05 eV per atom and volumes by 1.5% on average. Its competing phases and elements may have used any of our builds. Put on one zero, their energies agreed within 0.13 meV per atom in nine of ten, but about one magnetic run in fifty ended in another state."}, "notes": ["A learned potential took the relaxation's first steps, and DFT finished it. No distortion of lower symmetry was looked for, except any that an order of spins or orbitals brings, so the crystal may be unstable against one.", "The hull is built from a list of measured and predicted phases of these elements, in the same method. Most of those were relaxed by a learned potential and then loosely by DFT, which in a few left the potential's cell as it was.", "In our tests the cohesive energies of 22 transition metals missed by 0.4 eV per atom on average, and a compound carries its elements' errors in proportion.", "The states at the Fermi level are averaged over about 0.1 eV.", "The formation energy is relative to ferromagnetic fcc Ni, hcp Zn and diamond Si.", "The relaxed crystal is itself among the listed phases, one from the Materials Project."], "structure": {"cell": {"a": 5.625}, "sites": [["Ni", "8c", 0.25, 0.25, 0.25], ["Zn", "4a", 0, 0, 0], ["Si", "4b", 0.5, 0.5, 0.5]], "relaxed_in": "r²SCAN", "before_relaxation": {"source": "a calculated one from the Alexandria database", "space_group": "Fm-3m", "cell": {"a": 5.699}, "sites": [["Ni", "8c", 0.25, 0.25, 0.25], ["Zn", "4a", 0, 0, 0], ["Si", "4b", 0.5, 0.5, 0.5]]}}, "values": {"formation_energy_eV_per_atom": -0.37, "energy_above_hull_meV_per_atom": 59, "cohesive_energy_eV_per_atom": 4.23, "band_gap_eV": 0.0, "states_at_fermi_level_per_eV_per_atom": 0.4, "unenhanced_sommerfeld_coefficient_mJ_per_K2_per_mol_of_atoms": 0.95, "density_g_per_cm3": 7.87, "volume_Å3_per_atom": 11.12, "magnetic_order": "none", "dimensions_of_bonding": 3, "is_polar": false, "nearest_neighbours_Å": {"Ni–Si": 2.44, "Ni–Zn": 2.44}, "neighbours": {"Ni": "4 Si at 2.44 Å, 4 Zn at 2.44 Å and 6 Ni at 2.81 Å", "Zn": "8 Ni at 2.44 Å and 6 Si at 2.81 Å", "Si": "8 Ni at 2.44 Å and 6 Zn at 2.81 Å"}, "shortest_distances_of_other_pairs_Å": {"Zn–Zn": 3.98, "Si–Si": 3.98}, "lowest_mixture_of_other_formulas": [{"formula": "Ni2Si", "space_group": "Pnma", "share_of_atoms": 0.5, "formation_energy_eV_per_atom": -0.529, "structure_is_from": "the Materials Project"}, {"formula": "Ni2Zn3Si", "space_group": "Fd-3m", "share_of_atoms": 0.5, "formation_energy_eV_per_atom": -0.328, "structure_is_from": "the Materials Project"}], "energy_above_that_mixture_meV_per_atom": 59}, "notes_on_the_results": {"notes": ["Another structure of this formula, one from Alexandria in space group P4/mmm, lies 25 meV per atom below the crystal. That structure has a formation energy of −0.394 eV per atom and 11.2 Å³ per atom, and is listed with 4 atoms in its primitive cell. On its own mesh of k-points, that structure's gap is zero in r²SCAN.", "No lower state came from starting with parallel spins."]}, "run_times": {"relaxation_and_ground_state": ["The learned potential PET-OMat, first guess at the structure, which DFT may not use (4 atoms): 9 s on 4 vCPUs (AMD EPYC).", "r²SCAN single point, 4 runs (4 atoms): from 2 s (9×9×9 k-mesh, light settings) to 4 s (6×6×6 k-mesh, spin-polarised) on 4 vCPUs (AMD EPYC), summing to 12 s.", "r²SCAN relaxation, 2 runs (4 atoms, 5 steps): 5 s (9×9×9 k-mesh) and 8 s (17×17×17 k-mesh) on 4 vCPUs (AMD EPYC).", "r²SCAN single point with band energies (4 atoms, 1,024 k-points, bands at 177 k-points): 4 s on 4 vCPUs (AMD EPYC).", "Together these used 2.5 vCPU-minutes."]}}